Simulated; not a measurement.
{"formula": "NbO2", "space_group": "I4_1/a", "property": "point defect", "of": {"defect": "O vacancy", "site": ["O", "16f", 0.1094, 0.3851, 0.4868]}, "method": {"name": "DD-RSH-CAM supercell at one k-point, with the atoms held where r²SCAN left them after a search in PBEsol, and corrected for its size", "program": "VASP 6.6.1, with our DFT code for the band gap and the permittivities, and pydefect 0.10.1 for the correction", "known_error": "Seven anion vacancies' levels were 0.2 eV from measured ones on average."}, "notes": ["Charges from +2 to −2 were calculated, in a supercell of 72 atoms whose images lie 9.7 Å apart. There, at one mean-value k-point, away from Γ, VASP relaxed eleven defect structures with PBEsol, and then, with r²SCAN, the best at each charge that the defect held. A relaxation stops, often at its first step in the second functional, once it is predicted to gain under 4 meV more in the first or 8 meV in the second, and that gain is counted. One that runs out of steps may have up to 50 meV left. The size correction (after Kumagai and Oba) uses a static permittivity of 21 to 32 by axis. Of two sites it is on the one that is lowest at a charge of 0, by 0.11 eV in PBEsol. Its other charges were started only there, and on another site its levels may differ.", "The remaining notes are on the crystal's structure and ground state.", "A crystal with this formula and space group has been made, but this one began from another, predicted structure, and needn't have the same arrangement of atoms."], "caution": "Some of these results are doubtful; see the notes after them.", "structure": {"origin_choice": 2, "cell": {"a": 9.688, "c": 5.991}, "sites": [["Nb", "16f", 0.0115, 0.0078, 0.2767], ["O", "16f", 0.1027, 0.4012, 0.0078], ["O", "16f", 0.1094, 0.3851, 0.4868]], "relaxed_in": "r²SCAN", "starting_structure": "a calculated one from the Open Quantum Materials Database"}, "values": {"host_band_gap_eV": 1.24, "stable_charges": null, "transition_levels": [{"charges": "+2/0", "above_valence_band_eV": null, "below_conduction_band_eV": null}]}, "ground_state": {"method": "r²SCAN", "program": "our DFT code", "energy_above_hull_meV_per_atom": 0, "magnetic_order": "none"}, "notes_on_the_results": {"notes": ["VASP then ran DD-RSH-CAM on two of the defect's structures and on the perfect cell, with the atoms held. Those are the states that were stable in r²SCAN or might become so, and the hybrid hasn't tested any other charge. The valence-band top is the perfect cell's highest level, moved by r²SCAN's step from its k-point to the true top, and the gap of 1.2 eV is DD-RSH-CAM's by our DFT code. DD-RSH-CAM's share of exact exchange falls from 100% at short range to 9% at long range, which is the inverse of the crystal's electronic permittivity, and is half way between at 0.3 Å. Where a band edge is made of d levels whose shell isn't full, DD-RSH-CAM's gap can be far too wide: by 1 to 3 eV in the monoxides from MnO to NiO (Liu et al., 2020, J. Phys.: Condens. Matter 32, 015502). In our tests it is 0.7 eV too wide in TiO₂, whose shell is empty, and in LiCoO₂, whose cobalt has no moment, it is 6.5 eV where HSE06 gives 4.2.", "The study in r²SCAN has these doubts. At a charge of +2, but for the move of the valence-band top to HSE06's, holes are bound hardly more deeply than in the perfect crystal, if at all, and may lie on the host. So that charge isn't counted. Whether a charge more positive than 0 is stable isn't known, since that turns on an energy that this method can't give. The hybrid ran only on its structures, so a level beside a charge of +2 isn't settled here either.", "As the Fermi level rises through the gap, the defect's charge seems to go from +2 to 0. (+2/0) isn't settled: at a charge of +1, its electron might trap itself in so polar a crystal, and no distortion that would trap it was calculated. Whatever that state's energy, the charges +2 and 0 cross 0.68 eV above the valence-band top and 0.56 eV below the conduction-band bottom. The charge of 0 may not be stable at all, since the state at a charge of +1 may lie lower. No negative state was found to be stable in the gap.", "Counting from the valence-band top, the study from r²SCAN's energies, in HSE06's gap of 1.3 eV, has (+2/0) unsettled at 0.72 eV. Not all of that study's levels are settled.", "At a charge of 0, its 3 nearest Nb (at first 2.01 to 2.08 Å away) move about 0.1 Å inwards. At a charge of +2, its 3 nearest Nb (at first 2.01 to 2.08 Å away) move about 0.15 Å inwards.", "At a charge of 0, DD-RSH-CAM leaves a force of 0.8 eV/Å, net of any in the perfect cell, on an atom, so that state might gain up to some tenths of an eV by relaxing.", "The remaining notes are on the crystal's structure and ground state.", "At its size, the gap in r²SCAN is typically 20 to 40% too narrow, by our tests, and can be under half the real one."]}, "run_times": {"this_property": ["Our DFT code, r²SCAN DFPT permittivity and Born charges with their ground state (24 atoms, 160 k-points, further k-points of its own for the field's response): 49 s on 16 vCPUs (AMD EPYC).", "Our DFT code, RPA@r²SCAN dielectric matrix at one q-point with its ground state (24 atoms, 3 k-points, 1,173 empty bands, 150 eV screening cutoff): 33 s on 16 vCPUs (AMD EPYC).", "Our DFT code, DD-RSH-CAM single point (24 atoms, 81 k-points): 3.0 min on 16 vCPUs (AMD EPYC).", "Our DFT code, DD-RSH-CAM's screened stand-in single point with band energies (24 atoms, 81 k-points, bands at 2 k-points): 2.8 min on 16 vCPUs (AMD EPYC).", "Our DFT code, r²SCAN single point (24 atoms, 32 k-points): 9 s on 4 vCPUs (AMD EPYC).", "Our DFT code, HSE06 single point with band energies (24 atoms, 81 k-points, bands at 2 k-points): 2.3 min on 16 vCPUs (AMD EPYC).", "Our DFT code, r²SCAN single point with band energies (24 atoms, 81 k-points, bands at 4 k-points): 13 s on 4 vCPUs (AMD EPYC).", "Our DFT code, r²SCAN DFPT Γ-point phonons, permittivity and Born charges with their ground state (24 atoms, 160 k-points, further k-points of its own for the field's response): 1.9 min on 16 vCPUs (AMD EPYC).", "pydefect, finite-size charge corrections, 12 runs: 2 to 3 s each on 4 vCPUs (AMD EPYC), summing to 31 s.", "Its runs, timed or not, include those on the perfect crystal, and the semilocal search for the defect's structures."]}}